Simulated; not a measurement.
{"formula": "BaLaAg2", "space_group": "Pmn2_1", "property": "plasma frequency and Fermi velocity", "method": {"name": "r²SCAN", "program": "The DFT code and BoltzTraP2 26.3.1", "known_error": "In our tests on 28 metals, its plasma frequencies missed the measured ones by 13% in the median and were mostly too high, most of all in the magnets Fe and FeSn, at 1.7 and 2.6 times the measured."}, "notes": ["BoltzTraP2 interpolated the bands from 150 irreducible k-points. The sums over the Fermi surface are at 300 K, without spin–orbit coupling. The plasma frequency is Drude's, unscreened. All electrons are taken to have one mean free path λ, which isn't calculated. Correlations that make electrons heavier are left out."], "caution": "The crystal's structure or ground state is in some doubt; see the notes after the results.", "structure": {"cell": {"a": 5.038, "b": 8.246, "c": 6.168}, "sites": [["Ba", "2a", 0, 0.0672, 0], ["La", "2a", 0, 0.5611, 0.2184], ["Ag", "2a", 0, 0.2462, 0.4958], ["Ag", "2a", 0, 0.6863, 0.7277]], "relaxed_in": "r²SCAN", "starting_structure": "a calculated one from the Open Quantum Materials Database"}, "values": {"plasma_frequency_eV": 2.43, "rms_fermi_velocity_1e5_m_per_s": 2.84, "resistivity_times_mean_free_path_1e-16_ohm_m2": 25.6, "lowest_plasma_frequency_eV": 2.23, "highest_plasma_frequency_eV": 2.57, "resistivity_times_mean_free_path_along_best_axis_1e-16_ohm_m2": 23.6, "resistivity_times_mean_free_path_along_worst_axis_1e-16_ohm_m2": 29.6}, "ground_state": {"method": "r²SCAN", "program": "dft", "energy_above_hull_meV_per_atom": 33, "magnetic_order": "none"}, "notes_on_the_results": {"notes": ["The plasma frequency is 2.57 eV along c, 2.48 along a and 2.23 along b, with a root mean square of 2.43. On their own k-mesh, these sums have 0.90 states per eV and atom at the Fermi level.", "The resistivity times λ is 23.6 × 10⁻¹⁶ Ω m² along a, 24.3 along c and 29.6 along b, with a harmonic mean of 25.6.", "The remaining notes are on the crystal's structure and ground state.", "Another structure of this formula, one from Alexandria in space group P4/mmm, lies 10 meV per atom below the crystal."]}, "run_times": {"this_property": ["r²SCAN single point with band energies (8 atoms, 180 k-points, bands at 60 k-points): 37 s on 4 vCPUs (AMD EPYC).", "r²SCAN single point with band energies, 2 runs (8 atoms, 180 k-points): 16 s (bands at 150 k-points) and 29 s (bands at 320 k-points) on 16 vCPUs (AMD EPYC).", "BoltzTraP2, band interpolation and Boltzmann transport, 2 runs (8 atoms, 6 bands): 3 s (60 irreducible k-points) and 3 s (150 irreducible k-points) on 4 vCPUs (AMD EPYC).", "Together these used 15 vCPU-minutes."]}}